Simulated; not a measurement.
{"formula": "Cu3N", "space_group": "Pm-3m", "property": "the optical frequencies, with the atoms that move in each", "method": {"name": "lattice dynamics at Γ, starting from the crystal as relaxed in B3LYP", "program": "our DFT code", "run_in": "B3LYP", "as_run": ["Our DFT code calculated the vibrations at Γ by perturbation theory in B3LYP, for the relaxed crystal."], "in_general": "The harmonic frequencies at the zone centre of the primitive cell are calculated in the ground state's own method and magnetic order, for a metal or an insulator. They leave out the longitudinal shift, anharmonicity and the rest of the zone, so they can't show that a crystal is stable. Against 15 or more crystals' measurements, r²SCAN's and HSE06's highest frequency was typically 2 or 3% off, more if soft. Our DFT code gives the force constants, or VASP the forces on displaced atoms, from which our own scripts take them. The scripts impose the crystal's symmetry and the acoustic sum rule, and find the modes."}, "notes": ["Our DFT code calculated the vibrations at Γ by perturbation theory in B3LYP, for the relaxed crystal."], "structure": {"cell": {"a": 3.87}, "sites": [["Cu", "3c", 0, 0.5, 0.5], ["N", "1b", 0.5, 0.5, 0.5]], "relaxed_in": "B3LYP", "starting_structure": "a measured one from the Crystallography Open Database"}, "values": {"lowest_optical_vibration_at_Γ_in_cm⁻¹": 97, "highest_vibration_at_Γ_without_the_longitudinal_shift_in_cm⁻¹": 615}, "notes_on_the_results": {"notes": ["Optical vibrations at Γ in cm⁻¹, each with the element that has the largest share of its kinetic energy: 97 (×3, 100% Cu), 164 (×3, 91% Cu), 615 (×3, 84% N). In a polar crystal these are the transverse frequencies.", "Each element's frequency in cm⁻¹, if one of its atoms moved in every primitive cell, all in step, with the other atoms held, as a root mean square over sites and directions: Cu 177 and N 566. That leaves out the forces between an atom and its own copies, the nearest 3.9 Å away, so an atom that moved alone could be far faster. The root mean square of all the frequencies at Γ, with the three acoustic ones as zero, is 322 cm⁻¹."]}, "run_times": {"this_calculation": ["Our DFT code, B3LYP DFPT Γ-point phonons with their ground state (4 atoms, 500 k-points): 2.3 min on 16 vCPUs (AMD EPYC)."]}}